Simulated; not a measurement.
{"formula": "Ta2Ni", "space_group": "Fmmm", "property": "electric field gradients and quadrupole couplings", "method": {"name": "r²SCAN", "program": "our DFT code", "known_error": "In our tests on 74 crystals, 83 quadrupole couplings of various elements lay typically 10% from the measured ones, and within 25% four times in five, though small ones can be far off."}, "notes": ["The gradients are for atoms at rest. Vzz is the tensor's principal value of largest size. A coupling is the size of eQVzz/h, for the isotope's tabulated quadrupole moment Q (Stone, IAEA, INDC(NDS)-0833, 2021).", "Spin–orbit coupling is left out, which can move the gradients at and beside Ta. In our tests it moved some heavy elements' by next to nothing, and Bi's in Bi₂Se₃ by over half.", "The gradient at Ni is less sure than the known error says. In our repeats of gradients over 0.3 × 10²¹ V/m² that passed our other checks, our DFT code's and VASP's sizes differed by over a quarter at 17 of 48 sites of Ni and 12 of 44 of Ir, against 4% of all others."], "caution": "Some of these results are doubtful; see the notes after them.", "structure": {"cell": {"a": 3.631, "b": 4.199, "c": 12.118}, "sites": [["Ta", "8i", 0, 0, 0.3451], ["Ni", "4a", 0, 0, 0]], "relaxed_in": "r²SCAN", "starting_structure": "a guess, made by putting other elements into a structure that a learned potential had relaxed, and scaling its cell"}, "values": {"sites": {"Ta": {"Vzz_1e21_V_per_m2": 5.8, "asymmetry": 0.81, "isotope": "181Ta", "quadrupole_coupling_size_MHz": 444, "highest_NQR_line_MHz": 88.5}, "Ni": {"Vzz_1e21_V_per_m2": -3.17, "asymmetry": 0.33, "Vzz_axis": "along c", "isotope": "61Ni", "quadrupole_coupling_size_MHz": 12.4, "highest_NQR_line_MHz": 6.32}}}, "ground_state": {"method": "r²SCAN", "program": "our DFT code", "energy_above_hull_meV_per_atom": 160, "magnetic_order": "none"}, "notes_on_the_results": {"notes": ["By Löwdin's projections, Ni's d orbitals hold 8.80 electrons, and dxy + dx²−y² − (dxz + dyz)/2 − dz² is +0.01, with z along the axis of Vzz. These counts move charge from anions to cations, so they compare only between sites with like neighbours, and to about 0.03 electron. A positive imbalance makes Vzz more positive, but uneven p orbitals, which aren't counted, often outweigh it.", "At Ta, a coarser mesh of k-points may change the gradient by up to a quarter, or by 0.04 × 10²¹ V/m² where it is small.", "Where the asymmetry is near 1, Vzz's sign and axis say little.", "The remaining notes are on the crystal's structure and ground state.", "The crystal lies 160 meV per atom above another structure of this formula, a measured one (COD 1524530) in space group I4/mcm."]}, "run_times": {"this_property": ["Our DFT code, r²SCAN single point with electric field gradients (3 atoms, 24,696 k-points): 25 s on 16 vCPUs (Intel Xeon).", "Our DFT code, r²SCAN single point with electric field gradients (3 atoms, 9,000 k-points): 47 s on 4 vCPUs (Intel Xeon).", "Our DFT code, r²SCAN single point (3 atoms, 4,608 k-points): 35 s on 4 vCPUs (Intel Xeon).", "Together these used 12 vCPU-minutes."]}}